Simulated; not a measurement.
{"formula": "Nb2VSe6", "space_group": "P-1", "property": "electric field gradients and quadrupole couplings", "method": {"name": "r²SCAN+rVV10", "program": "dft", "known_error": "In our tests on 74 crystals, none a known magnet or with a U, 83 quadrupole couplings lay typically 10% from the measured ones, but small ones can be far off, and in four salts with nearly degenerate d orbitals Fe's Mössbauer splittings were mostly 1.6 to 3 times too large."}, "notes": ["The gradients are for atoms at rest. Vzz is the tensor's principal value of largest size. A coupling is the size of eQVzz/h, for the isotope's tabulated quadrupole moment Q (Stone, IAEA, INDC(NDS)-0833, 2021). A site's number counts its element's sites in the structure's order.", "The gradients are those of the magnetic state, whose order, uneven filling of the orbitals or slight distortion can give a site a gradient or an asymmetry that the structure's symmetry forbids. Where it makes a site's atoms differ, the largest is given. An NQR line leaves out the hyperfine field of that order, which would split it.", "The remaining notes are on the crystal's structure and ground state.", "Without a U, r²SCAN+rVV10 can turn an insulating sulfide or selenide with moments into a metal, as r²SCAN did GaV₄S₈ in our tests, though most such metals had no gap in HSE06 either.", "r²SCAN+rVV10 can give a metal moments that are too large, or that the real one lacks, and can choose the wrong order."], "caution": "Some of these results are doubtful; see the notes after them.", "structure": {"cell": {"a": 3.514, "b": 7.555, "c": 8.337, "alpha": 71.64, "beta": 78.08, "gamma": 89.8}, "sites": [["Nb", "2i", 0.3848, 0.685, 0.3005], ["V", "1a", 0, 0, 0], ["Se", "2i", 0.1598, 0.0766, 0.6713], ["Se", "2i", 0.1678, 0.5801, 0.6579], ["Se", "2i", 0.4892, 0.2459, 0.014]], "relaxed_in": "r²SCAN+rVV10", "starting_structure": "a calculated one from the Alexandria database"}, "values": {"sites": {"Nb": {"Vzz_1e21_V_per_m2": -6.16, "asymmetry": 0.26, "Vzz_axis": "at 54° to its shortest bond (to Se)", "isotope": "93Nb", "quadrupole_coupling_size_MHz": 47.7, "highest_NQR_line_MHz": 7.9}, "V": {"Vzz_1e21_V_per_m2": -2.51, "asymmetry": 0.76, "isotope": "51V", "quadrupole_coupling_size_MHz": 3.15, "highest_NQR_line_MHz": 0.635}, "Se1": {"Vzz_1e21_V_per_m2": -9.02, "asymmetry": 0.57}, "Se2": {"Vzz_1e21_V_per_m2": 7.84, "asymmetry": 0.43}, "Se3": {"Vzz_1e21_V_per_m2": -9.84, "asymmetry": 0.29}}}, "ground_state": {"method": "r²SCAN+rVV10", "program": "dft", "energy_above_hull_meV_per_atom": 32, "magnetic_order": "antiferromagnetic"}, "notes_on_the_results": {"notes": ["By Löwdin's projections, Nb's d orbitals hold 3.97 electrons, and dxy + dx²−y² − (dxz + dyz)/2 − dz² is −0.09, with z along the axis of Vzz. These counts move charge from anions to cations, so they compare only between sites with like neighbours, and to about 0.03 electron. A positive imbalance makes Vzz more positive, but uneven p orbitals, which aren't counted, often outweigh it.", "At V, Se1, Se2 and Se3, a coarser mesh of k-points may change the gradient by up to a quarter, or by 0.04 × 10²¹ V/m² where it is small.", "The remaining notes are on the crystal's structure and ground state.", "The crystal's relaxation began in space group C2/m with 9 atoms in the primitive cell, and didn't keep that symmetry.", "Against the structure on which the magnetic orders were first compared, the lowest one's relaxation strains the crystal by up to 1.8% and shifts atoms by up to 0.18 Å."]}, "run_times": {"this_property": ["r²SCAN+rVV10 single point with electric field gradients, 2 runs (18 atoms, spin-polarised): 97 s (240 k-points) and 2.7 min (504 k-points) on 16 vCPUs (AMD EPYC).", "r²SCAN+rVV10 single point (18 atoms, 320 k-points, spin-polarised): 2.7 min on 16 vCPUs (AMD EPYC).", "Together these used 1.9 vCPU-hours."]}}